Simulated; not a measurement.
{"formula": "Rb3V5O14", "space_group": "P31m", "property": "Bader charges", "method": {"name": "r²SCAN, with Bader's analysis of the density", "program": "our DFT code", "known_error": "In our tests on over 100 crystals, our DFT code's and VASP's mean charges of an element differed by 0.01 e in the median, and by about 0.3 e at most, in perchlorates, where our DFT code's match a calculation with all the electrons."}, "notes": ["Sites are numbered by element in the order of the structure's list, and are given only where an element's atoms differ by 0.05 e or more.", "A Bader charge is not an oxidation state: in a salt it's usually smaller, and in an alloy it also counts how the atoms share the space.", "Our own script averages the atoms' charges, and gives any maximum of the density on a bond between two like atoms of a non-metal or metalloid to those atoms.", "The remaining notes are on the crystal's structure and ground state.", "In our tests on thirteen oxides of pentavalent V, the gap in r²SCAN was from 13% narrower than the measured one to 30% wider, and more often wider."], "structure": {"cell": {"a": 8.657, "c": 5.373}, "sites": [["Rb", "3c", 0.3855, 0, 0], ["V", "2b", "1/3", "2/3", 0.4774], ["V", "3c", 0.7701, 0, 0.4939], ["O", "2b", "1/3", "2/3", 0.7801], ["O", "3c", 0.1676, 0, 0.4336], ["O", "3c", 0.7461, 0, 0.789], ["O", "6d", 0.1688, 0.7081, 0.3667]], "relaxed_in": "r²SCAN", "starting_structure": "a measured one from the Crystallography Open Database"}, "values": {"mean_charges_e": {"Rb": 0.9, "V": 2.29, "O": -1.01}, "charges_of_unlike_sites_e": {"V1": 2.25, "V2": 2.32, "O1": -0.96, "O2": -1.04, "O3": -0.84, "O4": -1.1}, "mean_basin_volumes_Å3": {"Rb": 25.5, "V": 7.4, "O": 16.6}}, "ground_state": {"method": "r²SCAN", "program": "our DFT code", "energy_above_hull_meV_per_atom": 0, "magnetic_order": "none"}, "run_times": {"this_property": ["Our DFT code, r²SCAN single point with Bader charges (22 atoms, 175 k-points): 17 s on 16 vCPUs (AMD EPYC)."]}}